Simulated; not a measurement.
{"formula": "NiPtF6", "space_group": "R-3", "property": "quasiparticle band gap", "method": {"name": "G₀W₀ from r²SCAN, without phonons or spin–orbit coupling, but for the values that name the coupling", "program": "VASP 6.6.1", "known_error": "In our tests on 16 magnetic insulators of 3d metals, G₀W₀ from r²SCAN missed the measured gap, mostly an optical one, by 0.35 eV on average and by 1.1 at worst, and was usually too narrow."}, "notes": ["The d orbitals of Ni are filled as in the ground state, but neither r²SCAN nor G₀W₀ has a U.", "The least direct gap is taken within one spin.", "Excitations within a partly filled d shell can absorb light far below this gap.", "VASP gives the quasiparticle levels, in the ground state's magnetic order, and our own scripts extrapolate them in k-points and basis and interpolate them between k-points.", "Coordinates of k are in the reciprocal axes of the conventional cell.", "The remaining notes are on the crystal's structure and ground state.", "r²SCAN+U can choose the wrong magnetic order, or give one to a crystal that really has none."], "caution": "Some of these results are doubtful; see the notes after them.", "values": {"band_gap_eV": 4.54, "gap_type": null, "valence_top_at": "zone-boundary point k = (0, 0, 1.5)", "conduction_bottom_at": "zone-boundary point k = (0, 0.5, 1)", "least_direct_gap_eV": 4.6, "least_direct_gap_at": "zone-boundary point k = (0, 0.5, 1)", "numerical_error_eV": 0.07, "band_gap_with_spin_orbit_eV": 4.23, "band_gap_in_r²SCAN_eV": 2.23, "distance_between_the_two_spins'_valence_tops_eV": 0.55, "distance_between_the_two_spins'_conduction_bottoms_eV": 0.0, "quasiparticle_weight_at_valence_top": 0.64, "quasiparticle_weight_at_conduction_bottom": 0.75}, "structure": {"cell": {"a": 4.925, "c": 13.67}, "sites": [["Ni", "3a", 0, 0, 0], ["Pt", "3b", 0, 0, 0.5], ["F", "18f", 0.0061, 0.35, 0.2492]], "relaxed_in": "r²SCAN+U (U = 2.4 eV on Ni)", "starting_structure": "a measured one from the Crystallography Open Database"}, "ground_state": {"method": "r²SCAN+U", "program": "our DFT code", "energy_above_hull_meV_per_atom": 0, "band_gap_eV": 2.78, "band_gap_with_spin_orbit_eV": 2.59, "magnetic_order": "ferromagnetic"}, "notes_on_the_results": {"notes": ["The valence top is in the minority spin, and the conduction bottom in the other.", "Other k-points, in another valley or along a flat band, lie so near an edge in energy that whether the gap is direct is too close to tell.", "The valence top of the minority spin lies 0.55 eV above the other spin's, and the two spins' conduction bottoms are level. So either spin may have the conduction bottom, whichever is named here. In r²SCAN+U the valence top belongs to the other spin.", "By their charge within the atoms' spheres, the states at the top are 86% Ni d, and those at the bottom 57% Pt d and 28% F p. In these runs r²SCAN's own gap is 2.23 eV, and these two states lie 2.63 eV apart in it. The electrons' permittivity ε∞, in the RPA on r²SCAN's orbitals, is 3.3 on the finest mesh. The quasiparticles' weights Z are 0.64 at the top and 0.75 at the bottom.", "Convergence: meshes of 8 and 16 k-points, with the screening and the empty bands cut off at 100 eV, put the two edge states 4.72 eV apart. Extrapolating the mesh changes that by −0.01 eV, and extrapolating the basis by −0.18 eV. These steps are numerical, and only their sum is G₀W₀'s gap. The basis's effect was found on a coarse mesh, with cutoffs of up to 400 eV, and carried to these states by a fit on their orbitals. The gap's numerical error is about ±0.07 eV, mostly from the basis.", "With spin–orbit coupling and the spins along c, the gap is 4.23 eV. The shifts are those of like states in self-consistent r²SCAN+U, at the edges' k-points and others near them in energy. That run has a U of 4 eV, starts from the collinear filling of the d orbitals, and tries no other."]}, "run_times": {"this_property": ["Our DFT code, r²SCAN+U single point with band energies (8 atoms, 8×8×8 k-mesh, bands at 2 k-points, spin-polarised): 15 s on 4 vCPUs (AMD EPYC)."]}}